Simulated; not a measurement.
{"material": "amorphous Si₃₈H₃₅C₂₇ at 2.136 g/cm³", "nominal_atomic_percent": {"C": 27.0, "H": 35.0, "Si": 38.0}, "how_its_cells_were_made": "Learned potentials (NEPs) cooled 6 melts of about 132 atoms (starting temperature 3200 to 3700 K) at 7.1 to 32 K/ps, at the stated density. Of several coolings of each, the amorphous one of lowest energy was annealed by the learned potential PET-MAD. The amorphous ones were 1 from NEP89 and 5 from the NEP fitted to PBEsol. VASP, in r²SCAN+rVV10 without spin, then relaxed each glass's atoms at 0 K. Springs hindered gas molecules from forming while it was hot. The density is an input. So fast a quench leaves far more dangling bonds than a real film has, and the composition may really crystallise or unmix.", "caution": "Some of these results are doubtful; see the notes after them.", "cell": "Number 5 of 6. One cell's values scatter about the glass's.", "atoms_in_the_cell": {"C": 36, "H": 46, "Si": 50}, "structure": {"method": "A learned potential's quench, last relaxed in r²SCAN+rVV10 by our DFT code.", "cubic_cell_side_angstrom": 11.354, "positions_angstrom": {"C": [[6.15, 1.41, 5.17], [7.58, 11.15, 7.58], [4.13, 3.36, 5.29], [0.81, 2.38, 5.07], [10.62, 7.64, 9.5], [10.04, 1.19, 8.26], [1.89, 1.63, 7.99], [0.53, 10.58, 9.24], [9.92, 9.61, 7.26], [8.89, 10.13, 10.11], [9.55, 3.83, 6.43], [5.42, 10.2, 6.04], [4.27, 4.13, 8.12], [9.76, 6.75, 6.67], [3.15, 10.17, 7.78], [7.66, 7.95, 8.45], [8.24, 5.33, 2.0], [8.64, 7.89, 0.32], [3.21, 0.63, 5.35], [0.67, 2.13, 10.64], [4.83, 1.21, 7.88], [7.35, 2.77, 7.55], [9.3, 1.08, 5.43], [9.93, 3.49, 3.29], [7.58, 8.45, 5.67], [0.34, 8.03, 4.85], [3.06, 0.2, 10.44], [3.05, 6.01, 5.53], [0.67, 10.91, 6.15], [10.46, 5.19, 0.4], [6.28, 5.56, 6.5], [2.37, 8.44, 10.14], [2.79, 9.1, 4.9], [7.13, 4.01, 4.51], [1.2, 8.1, 7.39], [4.64, 7.29, 8.32]], "H": [[10.14, 8.32, 2.59], [7.93, 10.38, 1.35], [5.92, 2.81, 9.94], [2.12, 4.21, 3.37], [9.51, 3.64, 9.25], [7.8, 5.35, 10.62], [5.73, 10.62, 3.3], [2.25, 5.26, 5.59], [2.12, 6.26, 0.49], [5.95, 6.46, 3.76], [7.5, 2.64, 2.22], [9.51, 10.06, 3.94], [7.47, 7.92, 2.79], [4.21, 5.2, 2.96], [3.56, 5.68, 10.33], [10.34, 10.07, 1.25], [0.11, 5.11, 7.91], [1.59, 4.15, 0.79], [2.06, 0.18, 2.84], [0.33, 5.22, 5.49], [0.03, 7.77, 0.73], [6.17, 6.89, 1.07], [4.26, 7.4, 0.58], [1.85, 4.09, 6.97], [5.33, 2.87, 2.81], [8.87, 5.55, 8.93], [4.43, 9.14, 2.54], [8.44, 3.22, 0.13], [4.0, 11.29, 10.94], [3.38, 2.86, 10.63], [7.8, 1.32, 9.95], [2.3, 8.42, 1.51], [9.53, 1.58, 1.25], [1.78, 4.08, 9.33], [5.51, 10.09, 8.88], [6.33, 9.01, 10.69], [8.53, 0.62, 2.82], [2.64, 1.85, 1.26], [0.59, 10.35, 3.34], [0.13, 1.27, 2.5], [0.67, 1.65, 4.24], [1.16, 10.18, 0.57], [1.54, 6.02, 9.23], [4.36, 0.8, 2.78], [5.9, 5.44, 9.86], [2.01, 6.25, 2.96]], "Si": [[10.62, 2.34, 1.94], [8.7, 7.08, 5.15], [6.25, 7.14, 7.49], [4.08, 8.37, 3.76], [0.34, 1.19, 9.16], [6.34, 11.07, 4.58], [2.01, 7.61, 5.77], [10.12, 5.25, 2.4], [7.68, 8.64, 10.17], [1.75, 10.2, 10.57], [10.34, 7.08, 11.28], [3.34, 6.19, 3.64], [7.63, 4.1, 6.32], [8.65, 4.68, 0.28], [0.27, 3.61, 0.31], [10.36, 9.52, 9.16], [4.55, 5.64, 9.24], [1.32, 9.97, 7.65], [5.85, 8.61, 5.35], [1.61, 1.14, 6.2], [9.05, 9.75, 0.6], [1.09, 7.41, 9.09], [3.08, 1.01, 3.49], [2.8, 7.57, 0.38], [9.22, 6.88, 8.42], [10.29, 0.04, 6.71], [9.22, 2.87, 8.02], [10.48, 7.32, 3.63], [3.27, 0.52, 8.61], [7.62, 1.3, 6.37], [6.86, 5.79, 4.71], [5.67, 2.96, 4.25], [8.1, 3.76, 2.99], [3.62, 10.32, 5.97], [2.45, 3.46, 8.17], [8.55, 0.33, 9.13], [8.65, 11.27, 4.11], [10.73, 5.2, 6.62], [4.43, 4.86, 6.39], [3.59, 8.63, 8.75], [2.4, 1.83, 11.15], [5.65, 2.78, 8.47], [5.8, 10.97, 7.71], [10.27, 2.76, 5.03], [10.89, 8.17, 6.52], [2.46, 3.09, 4.27], [7.56, 7.02, 1.6], [8.12, 9.36, 7.2], [1.03, 9.76, 4.62], [4.52, 1.67, 6.06]]}}, "density": {"method": "It's an input.", "g_per_cm3": 2.14}, "pressure": {"method": "The static pressure at that density, in r²SCAN+rVV10 by our DFT code.", "known_error": "It was within 1.5 GPa of VASP's in 19 films. It depends on the quench, and isn't a prediction of a deposited film's stress.", "gpa": 1.6}, "thermal_conductivity": {"method": "Calculated by the harmonic theory of Allen and Feldman, in r²SCAN+rVV10 without spin, by our plane-wave PAW DFT code. That relaxed the cell's atoms again at its volume, to 0.003 eV/Å, and found its force constants by perturbation theory, at 500 eV and the k-point (¼, ¼, ¼). They were interpolated to 4×4×4 wavevectors. The long-ranged forces of the Born charges are left out in this cell, where the filled and empty levels at that k-point, which may be a defect's, lie within 0.5 eV, and the levels there are smeared by 0.05 eV. A mode's diffusivity sums its couplings to the others by the heat flux, and we gave that sum's delta function a Gaussian's standard deviation of 1.7 meV, which is four spacings of the lower half of the modes. The modes have Bose–Einstein statistics, and the structure is frozen at every temperature. Anharmonicity, the long free paths of sound waves, any electrons' heat and a film's interfaces are left out.", "known_error": "It failed its check, and can read far too low. For 17 films of silicon nitride, silicon and carbon at room temperature, it gave a median 0.7 of the measured value, and 0.4 to 1.0 for eight in ten. It told them apart no better than one constant does. Hydrogenated silicon came out at a third of the measured value, and a bulk diamond-like carbon at under a tenth. Three carbon films read 0.8 to 1.5 at room temperature, and 0.4 to 0.9 at 100 K.", "cautions": ["Some of these results are doubtful; see the notes after them."], "at_300_k_w_per_m_k": 0.703, "along_x_y_and_z_at_300_k_w_per_m_k": [0.851, 0.837, 0.422], "by_temperature_w_per_m_k": {"100 K": 0.306, "150 K": 0.451, "200 K": 0.559, "250 K": 0.641, "300 K": 0.703, "400 K": 0.787, "500 K": 0.837, "600 K": 0.869}, "notes_on_the_results": {"cautions": ["In this cell, halving or doubling the Gaussian changes the value at 100 K by 13%."]}}, "notes_on_the_results": {"caution": ["Some or all of this glass's cells have partly unmixed, into domains about as wide as a cell. So the values can depend on the cell's size, and needn't be a uniform glass's."]}, "run_times": ["r²SCAN+rVV10 relaxation, perturbation theory and Allen–Feldman sums in our DFT code (132 atoms): 795 s on 16 vCPUs (AMD EPYC)."]}